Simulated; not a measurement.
{"material": "amorphous Si₀.₈Zn₀.₂O₁.₈ on 4H-SiC", "family": "amorphous insulators on GaN and silicon carbide", "design": {"channel": "4H-SiC", "host": "Si", "guest": "Zn", "share": 0.2, "nitrogen": 0}, "what": "band alignment of amorphous Si₀.₈Zn₀.₂O₁.₈ on 4H-SiC(0001)", "method": "The line-up is the mean of 10 stacks in r²SCAN, and the insulator's edges are the median of 6 vibrating cells in dielectric-dependent PBE0. All were quenched with the learned potential PET-MAD. The channel's edges are HSE06's, with spin–orbit coupling. The code is our DFT code, but for the channel's lattice and spin–orbit shift and the permittivity, which are VASP's. The interfaces are abrupt, with no interlayer. A stack has a gap if r²SCAN gives it over 0.3 eV at its one k-point. The others are averaged in, and the barriers are unsound if they are the majority. The optical permittivity is from r²SCAN in VASP.", "check_against_measurements": {"summary": "Barriers for holes were compared with 18 photoemission values from three groups, mostly of simple oxides on GaN. A change of insulator within one group's values was 0.63 eV off, against 1.03 eV for predicting no change, but among the metal oxides alone it was hardly better than predicting no change. Barriers for electrons failed the same check (1.6 eV off, no better than no change), and oxynitrides, the interface's own dipole and the other properties are unchecked.", "properties": {"barrier for holes": {"bar": "missed, with an error in a change of 0.63 eV, where 0.5 was allowed and predicting no change gives 1.03", "least_change_taken_as_resolved": "0.65 eV"}}, "failed": {"barrier for electrons": "an error in a change of 1.63 eV, against a bar of 0.50 and 1.60 for predicting no change"}}, "known_limit": "Against 12 measured cases on GaN and SiC, ten of this method's conduction edges were within about 0.8 eV, as often high as low. MgO's was about 3 eV too low, and that of an oxide of Al and Ti 1.5 eV too high. So a change in the barrier for electrons between insulators was no better than predicting none.", "caveats": ["By our own rule, a cell is partly crystallised if its cations' strongest Bragg peak is over half a perfect crystal's. Glassy ones have 0.15 to 0.4 of it, and some lie between.", "The hybrid's gaps of these glasses can miss those of real films by about 2 eV either way. Silica's is 9.9 eV against a measured 8.9 (Afanas'ev and Stesmans, 2000), and MgO's barriers on GaN are 2.3 eV for holes and 0.1 for electrons, against a measured 1.2 and 2.8 (Supardan and colleagues, 2019)."], "against_photoemission": "This very pair wasn't compared. In the check's SiO₂ on 4H-SiC, the insulator's conduction edge over the channel's valence edge is 0.13 eV above one group's measured value, and the barrier for holes is 0.88 eV above one group's measured value. This design may miss by another amount.", "percent_of_stacks_with_a_gap": 100.0, "channel_gap_ev": 3.137, "values": {"electron_barrier_ev": 2.124, "hole_barrier_ev": 3.019, "insulator_gap_ev": 8.28, "density_g_cm3": 2.58, "optical_permittivity": 2.263}, "standard_errors_of_sampling": {"electron_barrier_ev": 0.233, "hole_barrier_ev": 0.227, "insulator_gap_ev": 0.136, "density_g_cm3": 0.05, "optical_permittivity": 0.03}, "partly_crystallised_but_counted_with_the_rest": {"stacks": "0 of 10", "cells_of_the_glass": "0 of 6"}, "definitions": "The barrier for holes is the channel's valence edge less the insulator's, and that for electrons is the insulator's conduction edge less the channel's. By our own rule, the glass's valence edge passes over one filled level for every 20 anions, which in oxides usually puts it 0.2 to 0.7 eV under the highest, and with nitrogen can put it further. Its conduction edge passes over up to as many empty levels that are spread over fewer than ten atoms.", "run_times": ["r²SCAN and HSE06 on the channel's crystal in our DFT code (8 atoms): 8 s on 16 vCPUs (Intel Xeon).", "melt, quench and vibrations of the glass with PET-MAD, 6 runs (112 atoms): 1,899 to 2,480 s each on 4 vCPUs (AMD EPYC).", "r²SCAN relaxation of the glass in our DFT code, 6 runs (112 atoms): 128 to 332 s each on 16 vCPUs (AMD EPYC).", "levels of the glass in our DFT code, once with HSE06 and twice with dielectric-dependent PBE0, 6 runs (112 atoms): 210 to 525 s each on 16 vCPUs (AMD EPYC, Intel Xeon).", "melt and quench of the insulator on the channel with PET-MAD, 10 runs (292 atoms): 626 to 8,616 s each on 16 vCPUs (AMD EPYC, Intel Xeon).", "r²SCAN relaxation of the stack in our DFT code, 10 runs (388 atoms): 151 to 370 s each on 16 vCPUs (AMD EPYC, Intel Xeon)."]}